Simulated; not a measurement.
{"formula": "Ag2MgSiSe3S", "space_group": "Cm", "property": "point defect", "of": {"defect": "N on S's site"}, "method": {"name": "r²SCAN supercell at one k-point, searched from several starting structures in PBEsol, corrected for its size, and set against HSE06's band edges", "program": "VASP 6.6.1, with our DFT code for the band edges and the permittivity, and pydefect 0.10.1 for the correction", "known_error": "Twenty-four acceptors' levels were 0.26 eV from measured ones on average, and mostly too deep, and localised holes were up to 0.8 eV too deep; formation energies were 0.5 eV off for Schottky and Frenkel pairs, nearly all in halides, and a like calculation of neutral oxygen vacancies was 0.8 eV off."}, "notes": ["Charges from +1 to −1 were calculated, in a supercell of 48 atoms whose images lie 10.8 Å apart. There, at one mean-value k-point, away from Γ, VASP relaxed eight defect structures with PBEsol, and then, with r²SCAN, the best at each charge that the defect held. A relaxation stops, often at its first step in the second functional, once it is predicted to gain under 4 meV more in the first or 8 meV in the second, and that gain is counted. One that runs out of steps may have up to 50 meV left. The size correction (after Kumagai and Oba) uses a static permittivity of 8.3 to 8.6 by axis.", "The remaining notes are on the crystal's structure and ground state.", "r²SCAN puts Cu's and Ag's filled d levels too high, so such a compound's gap is typically 0.6 to 1.1 eV too narrow, and can close."], "caution": "Some of these results are doubtful; see the notes after them.", "values": {"host_band_gap_eV": 1.9, "stable_charges": [0, -1], "further_charges_may_be_stable": true, "transition_levels": [{"charges": "0/-1", "above_valence_band_eV": 0.18, "below_conduction_band_eV": 1.72}], "formation_energy_with_fermi_level_at_valence_band_top_eV": {"+1": 3.25, "0": 2.97, "-1": 3.15}, "formation_energy_with_fermi_level_in_mid_gap_eV": 2.2, "growth_for_these_energies": {"favours_the_defect": "most", "chemical_potentials_from_elements_at_0_K_eV": {"N": -1.06, "S": -0.42}, "in_equilibrium_with": ["the phases into which the crystal would decompose, in its place", "elemental Se", "solid Mg₂SiS₄ from the Materials Project", "solid Mg₂SiSe₄ from the Materials Project", "solid SiSe₂ (structure by analogy)", "solid Si₃N₄ from the Materials Project"]}, "unpaired_electrons": {"0": 1, "-1": 0}}, "structure": {"cell": {"a": 7.998, "b": 8.095, "c": 7.183, "beta": 123.52}, "sites": [["Ag", "4b", 0, 0.2327, 0], ["Mg", "2a", 0.4898, 0, 0.482], ["Si", "2a", 1.0006, 0, 0.4858], ["Se", "2a", 0.6573, 0, 0.2548], ["Se", "4b", 0.1082, 0.2273, 0.7121], ["S", "2a", 0.1167, 0, 0.2787]], "relaxed_in": "r²SCAN", "starting_structure": "a calculated one from the Open Quantum Materials Database"}, "ground_state": {"method": "r²SCAN", "program": "our DFT code", "energy_above_hull_meV_per_atom": 54, "magnetic_order": "none"}, "notes_on_the_results": {"notes": ["Aligned by the mean electrostatic potential, HSE06's valence-band top lies 0.41 eV below r²SCAN's, and its conduction-band bottom 0.16 eV above r²SCAN's, whose gap is 1.34 eV with the supercell's settings. Unless it is said below, a deep level stays put while those edges move, so its depth changes by that edge's shift.", "At the level (0/−1) the hole is localised on and around one N (one with 2 Ag, 1 Mg and 1 Si neighbours), though it is at the point of spreading. Its energy is taken from the orbital that it empties, in the distorted cell with that orbital filled, since r²SCAN would spread it out, and moves with the valence-band top from r²SCAN to HSE06. In our tests holes that spread this far over their neighbours came out 0.2 to 0.3 eV too deep in a cell of the usual size. So this acceptor may really be shallow. It isn't known whether the defect can turn positive, since no starting structure put a second hole into the first one's distortion.", "At a charge of −1, it has 1 Si at 1.67 Å, 1 Mg at 2.02 Å and 2 Ag at 2.24 Å, where S had 1 Si at 2.15 Å, 1 Mg at 2.49 Å and 2 Ag at 2.52 Å, and lies 0.3 Å off the site. At a charge of 0 the defect has the localised hole. 34% of its orbital is on one N, with 29% in all on two Ag and 7% on one Se nearby. The N's bond to Si, of 1.67 Å, lengthens by 0.13 Å, its bond to Mg, of 2.02 Å, lengthens by 0.12 Å, and its 2 bonds to Ag, of 2.24 Å, lengthen by between 0.11 and 0.21 Å.", "These energies put the crystal 54 meV per atom above its competing phases of other formulas, so it is taken as level with them, which narrows the chemical potentials' range or fixes them.", "The following capture's numbers are only for information, and aren't settled, since the carrier is loosely trapped, and in GaN such a one's emission came out 0.8 eV too low. At a charge of 0 the defect can capture an electron from the conduction-band bottom, which frees 1.72 eV. The atoms then move, by 2.8 amu^½ Å in mass-weighted distance, and give 0.64 eV to phonons, so the emission peaks at 1.08 eV. Of that relaxation, 0.09 eV is the correction for the cell's size, mostly for the ions' polarisation beyond it. The motion and its forces are only those within the cell. By the forces that set off that motion, the phonons' mean energy is 54 meV, and so the Huang–Rhys factor is 12. That makes the band 0.44 eV wide at half its height in the cold, and 0.49 eV at 300 K. The two states' parabolas cross 0.46 eV up, which is the classical barrier to capture without light. Any error in HSE06's gap passes into these energies.", "At a charge of +1 at least one starting structure didn't settle, or rearranged the whole cell, and is left out.", "N₂ is taken as no richer than at 1000 K and 1 bar, and all else is at 0 K. No growth is in equilibrium with so unstable a crystal. Its own atoms' chemical potentials are on average 0.05 eV higher than those that are used, and one element's may be many times that, which would shift the formation energies, but not the levels.", "At a charge of +1, where it isn't stable, the last carriers may be the band's own, which only so small a cell holds near the defect. Only the nearest neighbours are listed, so longer bonds may be left out."]}, "run_times": {"this_property": ["Our DFT code, r²SCAN single point (8 atoms, 60 k-points): 12 s on 4 vCPUs (AMD EPYC).", "Our DFT code, HSE06 single point with band energies (8 atoms, 75 k-points, bands at 1 k-point): 1.7 min on 16 vCPUs (AMD EPYC).", "Our DFT code, r²SCAN single point with band energies (8 atoms, 100 k-points, bands at 4 k-points): 18 s on 4 vCPUs (AMD EPYC).", "Our DFT code, r²SCAN DFPT Γ-point phonons, permittivity and Born charges with their ground state (8 atoms, 128 k-points, further k-points of its own for the field's response): 88 s on 16 vCPUs (AMD EPYC).", "pydefect, finite-size charge corrections, 11 runs: 3 to 4 s each on 4 vCPUs (AMD EPYC), summing to 35 s.", "Its runs, timed or not, include those on the perfect crystal, and any on an element, but not those behind its hull of competing phases."]}}